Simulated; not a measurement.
{"formula": "CrO3", "space_group": "Amm2", "property": "Bader charges", "method": {"name": "r²SCAN+rVV10, with Bader's analysis of the density", "program": "our DFT code", "known_error": "In our tests on over 100 crystals, our DFT code's and VASP's mean charges of an element differed by 0.01 e in the median, and by about 0.3 e at most, in perchlorates, where our DFT code's match a calculation with all the electrons."}, "notes": ["Sites are numbered by element in the order of the structure's list, and are given only where an element's atoms differ by 0.05 e or more.", "A Bader charge is not an oxidation state: in a salt it's usually smaller, and in an alloy it also counts how the atoms share the space.", "Our own script averages the atoms' charges, and gives any maximum of the density on a bond between two like atoms of a non-metal or metalloid to those atoms.", "The remaining notes are on the crystal's structure and ground state.", "The gap in r²SCAN+rVV10 is typically 20 to 30% too narrow, by our tests."], "structure": {"cell": {"a": 3.04, "b": 7.381, "c": 5.146}, "sites": [["Cr", "2a", 0, 0, 0], ["O", "2b", 0.5, 0, 0.172], ["O", "4d", 0, 0.1695, 0.8173]], "relaxed_in": "r²SCAN+rVV10", "starting_structure": "a calculated one from the Alexandria database"}, "values": {"mean_charges_e": {"Cr": 2.18, "O": -0.73}, "charges_of_unlike_sites_e": {"O1": -0.92, "O2": -0.63}, "mean_basin_volumes_Å3": {"Cr": 7.1, "O": 16.6}}, "ground_state": {"method": "r²SCAN+rVV10", "program": "our DFT code", "energy_above_hull_meV_per_atom": 101, "magnetic_order": "none"}, "notes_on_the_results": {"notes": ["The remaining notes are on the crystal's structure and ground state.", "Another structure of this formula, one from the Materials Project in space group Ama2, lies 59 meV per atom below the crystal."]}, "run_times": {"this_property": ["Our DFT code, r²SCAN+rVV10 single point with Bader charges (4 atoms, 588 k-points): 13 s on 4 vCPUs (Intel Xeon)."]}}